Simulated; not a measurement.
{"formula": "MnVO3", "space_group": "Cmcm", "property": "magnetic ordering temperature, exchange couplings and magnons", "method": {"name": "r²SCAN+U (U = 1.7 eV on Mn and 1 eV on V) fit to collinear orders' energies, with a classical Monte Carlo", "program": "The DFT code and UppASD 6.0.2", "known_error": "On oxides and fluorides with a U it was mostly too low, and came within a quarter of the measured ordering temperature for 7 of 9 in our first test but only 1 of 11 in a second, where it gave 0.1 to 2 times the measured one, and it was far too high for a ferromagnetic iodide."}, "notes": ["The couplings are from the energies of collinear orders, with the relaxed crystal held. 23 runs were made, in cells of up to 20 atoms. The k-meshes have 36 to 72 points.", "The Curie–Weiss temperature is much rougher than an ordering temperature, and can have the wrong sign where couplings compete.", "A coupling's neighbours are the number of such pairs that an atom of its first site has, on average.", "With a U the couplings and magnons may still be too strong. Classical spins order too low, which can hide that in the temperature.", "The remaining notes are on the crystal's structure and ground state.", "In our tests on oxides, the gap in r²SCAN with a U missed measured ones by 0.5 eV on average, and was about as often too wide as too narrow.", "r²SCAN+U can choose the wrong magnetic order, or give one to a crystal that really has none."], "caution": "Some of these results are doubtful; see the notes after them.", "values": {"curie_temperature_K": 73, "mean_field_temperature_K": 155, "curie_weiss_temperature_K": 18, "model_keeps_the_order": true, "magnon_bandwidth_meV": 135, "spin_wave_stiffness_meV_Å2": 29, "exchange_stiffness_pJ_per_m": 0.93, "mean_spins_with_what_they_induce_μB": {"Mn": 5.0, "V": 1.0}, "chief_couplings": [{"pair": "V–V", "distance_Å": 2.99, "neighbours": 2, "J_meV": 5.9}, {"pair": "V–V", "distance_Å": 5.36, "neighbours": 2, "J_meV": -0.46}, {"pair": "V–V", "distance_Å": 5.36, "neighbours": 4, "J_meV": -0.05}, {"pair": "V–V", "distance_Å": 5.89, "neighbours": 4, "J_meV": 0.1}, {"pair": "Mn–V", "distance_Å": 3.12, "neighbours": 2, "J_meV": 0.47}, {"pair": "Mn–V", "distance_Å": 3.64, "neighbours": 1, "J_meV": 24.6}, {"pair": "Mn–V", "distance_Å": 3.77, "neighbours": 4, "J_meV": 3.1}, {"pair": "Mn–V", "distance_Å": 5.71, "neighbours": 2, "J_meV": -0.24}, {"pair": "Mn–V", "distance_Å": 6.03, "neighbours": 2, "J_meV": 0.06}, {"pair": "Mn–V", "distance_Å": 6.13, "neighbours": 4, "J_meV": 0.16}, {"pair": "Mn–Mn", "distance_Å": 3.18, "neighbours": 2, "J_meV": -0.15}, {"pair": "Mn–Mn", "distance_Å": 5.11, "neighbours": 4, "J_meV": -2.6}, {"pair": "Mn–Mn", "distance_Å": 5.89, "neighbours": 4, "J_meV": -0.09}]}, "measured": ["Measured on MnVO3 (triclinic ilmenite (phase I), P-1): Curie temperature 70 K.", "Measured on MnO3V (Pnma): Curie-Weiss temperature -154 K (for Mn, fitted between 120 and 200 K, from the magnetic susceptibility, on a polycrystal)."], "structure": {"cell": {"a": 5.363, "b": 10.479, "c": 5.275}, "sites": [["Mn", "4c", 0, 0.0848, 0.25], ["V", "4c", 0, 0.4325, 0.25], ["O", "4c", 0, 0.2741, 0.25], ["O", "8e", 0.2676, 0, 0]], "relaxed_in": "r²SCAN+U (U = 1.7 eV on Mn and 1 eV on V)", "starting_structure": "a calculated one from the Alexandria database"}, "ground_state": {"method": "r²SCAN+U", "program": "dft", "energy_above_hull_meV_per_atom": 8, "magnetic_order": "ferromagnetic"}, "notes_on_the_results": {"notes": ["They are fitted to E = −Σ J e·e over pairs of unit vectors, so a positive J favours parallel spins. There are 16 couplings, out to 6.1 Å, which take in those of longer bonds. Of the couplings, 3 are too small to tell from none, and taken as none. The fit has no separate term for one bond within that reach, at 6.14 Å, so its coupling is either missing or taken in by others. The fit misses the energies by 0.05 meV per spin, where those energies span 43 meV per spin.", "All of one atom's couplings add up to: Mn +27.5, V +49.5 meV.", "In the model this order is stable against every small turn, so no spiral, canting or other order lies lower.", "The magnons are from linear spin-wave theory without anisotropy. Their stiffness is the geometric mean of three principal values that run from 17 to 39 meV Å².", "With the same couplings, quantum spins that all had one S would have mean-field and Curie–Weiss temperatures (S + 1)/S times as large as these classical ones. But the model's moments differ in size, and if the real spins do too, no such factor holds.", "The remaining notes are on the crystal's structure and ground state.", "The crystal's relaxation began in space group P-1 with 10 atoms in the primitive cell, and ended within 0.03 Å of the higher symmetry of space group Cmcm."]}, "run_times": {"this_property": ["r²SCAN+U single point, 20 runs (spin-polarised): from 15 s (10 atoms, 72 k-points) to 47 s (20 atoms, 36 k-points) on 4 vCPUs (Intel Xeon), summing to 10 min.", "r²SCAN+U single point, 3 runs (20 atoms, 36 k-points, spin-polarised): 6 to 20 s each on 16 vCPUs, summing to 41 s.", "UppASD, classical Heisenberg Monte Carlo temperature scan with the model's ground state and spin waves (4 spins and 52 couplings per cell, supercells of some thousands of spins): 19 s on 16 vCPUs (AMD EPYC).", "Together these used 56 vCPU-minutes."]}}